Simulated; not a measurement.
{"formula": "ScZr2Cu", "space_group": "P4mm", "property": "magnetic ground state among collinear orders", "method": {"name": "r²SCAN", "program": "dft", "known_error": "On metals with no moment on V to Ni or in an f shell in our tests, it told rightly whether a magnet has a net moment or is an antiferromagnet in 4 of 7, gave moments to 7 of 18 that have no magnetic order, and made weak magnets' moments several times too large. Its competing phases and elements may have used any of our builds. Put on one zero, their energies agreed within 0.13 meV per atom in nine of ten, but about one magnetic run in fifty ended in another state."}, "notes": ["The moments are spins alone, and a site's is that within a sphere whose radius is about 0.4 of its atom's shortest bond.", "A label such as Zr1 counts that element's sites, in the structure's order.", "The polarisation is averaged over about 0.1 eV."], "caution": "Some of these results are doubtful; see the notes after them.", "values": {"magnetic_order": "ferromagnetic", "kind_of_order_is_decided_in_this_method": false, "net_moment_μB_per_formula_unit": 0.69, "magnetisation_T": 0.098, "site_moments_μB": {"Sc": 0.18, "Zr1": 0.04, "Zr2": 0.19}, "spin_polarisation_at_fermi_level_percent": 6, "list_of_orders": [{"order": "parallel spins", "energy_meV_per_magnetic_atom": 0}, {"order": "spins opposed in all of the Sc–Zr2 pairs at 6.04 Å", "energy_meV_per_magnetic_atom": 0.1}, {"order": "no moments", "energy_meV_per_magnetic_atom": 10.7}]}, "structure": {"cell": {"a": 3.198, "c": 7.978}, "sites": [["Sc", "1a", 0, 0, 0], ["Zr", "1a", 0, 0, 0.4267], ["Zr", "1b", 0.5, 0.5, 0.7028], ["Cu", "1b", 0.5, 0.5, 0.2084]], "relaxed_in": "r²SCAN", "starting_structure": "a calculated one from the Alexandria database"}, "ground_state": {"method": "r²SCAN", "program": "dft", "energy_above_hull_meV_per_atom": 49}, "notes_on_the_results": {"notes": ["By their coarse meshes of k-points, the list's energies can be several meV off.", "The magnetic order is undecided, since the lowest states are too close to rank with confidence. One of them has opposed spins and no net moment, and the values are for another. DFT often gives a metal weak moments that the real one lacks, so this one's may not be real.", "This is the lowest state found from seven collinear starts. The list's distances and energies, per magnetic atom, are from rougher runs with fewer k-points, on the structure relaxed from parallel spins. With the full k-points, and relaxed only where that promised a gain, the best other state lies 0.6 meV per magnetic atom higher. The atoms that count as magnetic here are all of the Sc and half of the Zr."]}}